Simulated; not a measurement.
{"formula": "ZnFeVO4", "space_group": "C2/m", "property": "phonon spectrum", "method": {"name": "harmonic phonons by finite displacements in r²SCAN+U", "program": "Our DFT code for the forces and phonopy 4.13 for the interpolation, with our own scripts for the force constants and sums", "known_error": "In our tests of r²SCAN, 11 of 136 crystals with a measured structure had an imaginary mode, and in 7 crystals whose lowest mode was at 20i to 73i cm⁻¹, VASP's lay within 9 cm⁻¹ of it."}, "notes": ["The force constants are from frozen waves at 6 distinct wavevectors, on a superlattice that is at least 11 Å across.", "The LO–TO splitting is from Born charges and ε∞ found by perturbation theory in our DFT code with PBEsol+U, on the crystal as relaxed in PBEsol+U, with a U of 3.5 eV on Fe and 2.4 eV on V, so the longitudinal modes and the highest frequency are less sure than the rest.", "The zone's boundary is listed only where a wave doubles the cell.", "The forces are those of its calculated ferrimagnetic order at 0 K.", "The dispersion's lines are in the reciprocal axes of the conventional cell, and run from Γ up to the wave that doubles the primitive cell. A point with * is interpolated, which is least sure for the lowest branches, and can make a real mode imaginary. At ζ = 0 the longitudinal modes have their shift for that direction.", "A negative frequency is an imaginary one.", "Wavevectors q are in the reciprocal axes of the conventional cell.", "The remaining notes are on the crystal's structure and ground state.", "In our tests on oxides, the gap in r²SCAN with a U missed measured ones by 0.5 eV on average, and was about as often too wide as too narrow.", "r²SCAN+U can choose the wrong magnetic order, or give one to a crystal that really has none.", "With a U, an order of the d orbitals can distort a crystal far more than it really does."], "caution": "Some of these results are doubtful; see the notes after them.", "values": {"has_imaginary_modes": null, "most_imaginary_frequency_cm-1": null, "most_imaginary_at": null, "highest_frequency_cm-1": null, "optical_frequencies_at_gamma_cm-1": null, "frequencies_at_zone_boundary_cm-1": null, "dispersion_cm-1": null, "density_of_states": null, "mean_frequency_cm-1": null, "zero_point_energy_meV_per_atom": null, "vibrational_entropy_J_per_K_mol_atoms": null, "isochoric_heat_capacity_J_per_K_mol_atoms": null}, "structure": {"cell": {"a": 10.316, "b": 5.957, "c": 5.931, "beta": 124.89}, "sites": [["Zn", "4i", 0.3743, 0, 0.6227], ["Fe", "4e", 0.25, 0.25, 0], ["V", "2a", 0, 0, 0], ["V", "2c", 0, 0, 0.5], ["O", "4i", 0.2354, 0, 0.7512], ["O", "4i", 0.2422, 0, 0.2208], ["O", "8j", 0.0087, 0.2289, 0.7627]], "relaxed_in": "r²SCAN+U (U = 2.5 eV on Fe and 1 eV on V)", "starting_structure": "a calculated one from the Alexandria database"}, "ground_state": {"method": "r²SCAN+U", "program": "our DFT code", "energy_above_hull_meV_per_atom": 0, "magnetic_order": "ferrimagnetic"}, "notes_on_the_results": {"notes": ["There are imaginary modes at 3 of the 6 wavevectors that were calculated. The lowest calculated mode is 679i cm⁻¹ at the zone-boundary point q = (1, 0, 0). It has 61% of its kinetic energy on O and 39% on Fe. O moves furthest. So the crystal, as calculated, would distort at 0 K. But the noise in the force constants is put at 1.55 eV/Å², far above the usual. With a Hubbard U that can mean that the slightest shifts rearrange the electrons, so that the forces aren't proportional to them. The size of that frequency then means little.", "The optical frequencies at Γ are without the shift of the longitudinal modes, which takes none above the highest.", "The sums over the modes don't count as values, since they need every mode to be real. With every imaginary mode, which is 1.9% of all, taken as a real one of the same size, the sums over the zone give a mean frequency of 358 cm⁻¹, a zero-point energy of 66.6 meV per atom, and at 298 K an entropy of 17.9 and a heat capacity of 19.1 J/(K·mol of atoms).", "With a Hubbard U, so large an imaginary mode, beside unusually noisy force constants, probably means that the electrons' calculated state is itself unstable, or nearly so, to an order of charges or orbitals that its cell or symmetry leaves out. It then doesn't show that the real crystal distorts. So none of its frequencies counts as a value.", "Its d or f orbitals are ordered, and how its modes split depends on which of their states the search found.", "The remaining notes are on the crystal's structure and ground state.", "The crystal's structure is within 0.1 Å of space group Imma.", "The crystal's relaxation began in space group Imma with 14 atoms in the primitive cell, and didn't keep that symmetry."]}, "run_times": {"this_property": ["Our DFT code, r²SCAN+U single point, 120 runs (spin-polarised): from 27 s (14 atoms, 384 k-points) to 9.5 min (28 atoms, 192 k-points) on 16 vCPUs (AMD EPYC), summing to 6.8 h.", "Our DFT code, PBEsol+U single point, 4 runs (14 atoms, spin-polarised): from 9 s (48 k-points, light settings) to 14 s (4×4×4 k-mesh) on 4 vCPUs, summing to 46 s.", "Our DFT code, PBEsol+U single point (14 atoms, 384 k-points, spin-polarised): 20 s on 16 vCPUs (AMD EPYC).", "Our DFT code, PBEsol+U search for the lowest filling of the orbitals, 2 runs (14 atoms, 16 k-points, spin-polarised, light settings): 5 to 41 s each on 4 vCPUs.", "Our DFT code, PBEsol+U relaxation, 2 runs (14 atoms, spin-polarised): 16 s (5×5×5 k-mesh, 7 steps) and 16 s (294 k-points, 2 steps) on 16 vCPUs (AMD EPYC).", "Our DFT code, PBEsol+U single point with band energies, 3 runs (14 atoms, 294 k-points, spin-polarised): from 12 s (bands at 11 k-points) to 17 s (bands at 242 k-points) on 16 vCPUs (AMD EPYC), summing to 44 s.", "Our DFT code, PBEsol+U DFPT permittivity and Born charges with their ground state (14 atoms, 294 k-points, further k-points of its own for the field's response, spin-polarised): 4.3 min on 16 vCPUs (AMD EPYC).", "phonopy, phonon spectrum and thermal properties from given force constants (14 atoms): 6 s on 4 vCPUs (AMD EPYC).", "phonopy, phonon density of states from given force constants (14 atoms): 3 s on 4 vCPUs (AMD EPYC).", "phonopy, phonon dispersion from given force constants (14 atoms): 2 s on 4 vCPUs (AMD EPYC).", "Together these used 111 vCPU-hours."]}}